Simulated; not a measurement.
{"formula": "BaAg2GeSeS3", "space_group": "Cm", "property": "Bader charges", "method": {"name": "r²SCAN+rVV10, with Bader's analysis of the density", "program": "our DFT code", "known_error": "In our tests on over 100 crystals, our DFT code's and VASP's mean charges of an element differed by 0.01 e in the median, and by about 0.3 e at most, in perchlorates, where our DFT code's match a calculation with all the electrons."}, "notes": ["A Bader charge is not an oxidation state: in a salt it's usually smaller, and in an alloy it also counts how the atoms share the space.", "Our own script averages the atoms' charges, and gives any maximum of the density on a bond between two like atoms of a non-metal or metalloid to those atoms.", "The remaining notes are on the crystal's structure and ground state.", "r²SCAN+rVV10 puts Cu's and Ag's filled d levels too high, so such a compound's gap is typically 0.6 to 1.1 eV too narrow, and can close."], "values": {"mean_charges_e": {"Ag": 0.38, "Ba": 1.51, "Ge": 1.34, "Se": -0.8, "S": -0.94}, "mean_basin_volumes_Å3": {"Ag": 22.1, "Ba": 26.2, "Ge": 13.0, "Se": 29.2, "S": 26.4}}, "structure": {"cell": {"a": 8.077, "b": 9.672, "c": 6.331, "beta": 129.19}, "sites": [["Ag", "4b", 0, 0.2428, 0], ["Ba", "2a", 0.5018, 0, 0.487], ["Ge", "2a", 0.0178, 0, 0.51], ["Se", "2a", 0.6597, 0, 0.1103], ["S", "2a", 0.0416, 0, 0.8787], ["S", "4b", 0.1689, 0.1897, 0.5043]], "relaxed_in": "r²SCAN+rVV10", "starting_structure": "a calculated one from the Open Quantum Materials Database"}, "ground_state": {"method": "r²SCAN+rVV10", "program": "our DFT code", "energy_above_hull_meV_per_atom": 5, "magnetic_order": "none"}, "run_times": {"this_property": ["Our DFT code, r²SCAN+rVV10 single point with Bader charges (8 atoms, 192 k-points): 36 s on 4 vCPUs (AMD EPYC)."]}}